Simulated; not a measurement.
{"formula": "Mg2Si", "space_group": "Fm-3m", "property": "the gap's shift by zero-point motion and by warming, and its slope", "method": {"name": "the gap with temperature, starting from the crystal as relaxed in r²SCAN", "program": "VASP 6.6.1; our DFT code; the learned potential PET-OMAD; the learned potential PET-MAD", "settings": {"functional": "r2SCAN"}, "run_in": "r²SCAN", "by_quantity": ["band gap: r²SCAN's gap plus its shift to 300 K, by r²SCAN's harmonic phonons, and in part a learned potential's expansion of a structure that it relaxed and DFT didn't", "slope of the gap with temperature, zero-point shift of the gap: r²SCAN's harmonic phonons, and in part a learned potential's expansion of a structure that it relaxed and DFT didn't"], "in_general": "Second-order perturbation theory (Allen, Heine and Cardona, non-adiabatic) shifts the ground state's band edges by PBEsol's or r²SCAN's harmonic phonons, corrected for long polar waves. Thermal expansion comes from a learned potential, which relaxes the crystal itself, and its effect from the ground state's method. Anharmonicity, spin–orbit coupling and excitons are omitted. PBE's zero-point shifts mostly lie within 25% of measured ones (Miglio and others, 2020), and slopes are usually too gentle. A run that names no functional takes r²SCAN where the tool allows that for the crystal, and otherwise PBEsol. In our tests on 15 crystals, r²SCAN's zero-point shifts were 40% over measured ones at the median. PBEsol's shifts are ABINIT's or Quantum ESPRESSO 7.5's, with our own pseudopotentials. r²SCAN's are VASP's, from displaced supercells. Our scripts join the sums and work out α, the expansion, supercells' force constants and, outside ABINIT, the longest waves."}, "structure": {"cell": {"a": 6.338}, "sites": [["Mg", "8c", 0.25, 0.25, 0.25], ["Si", "4a", 0, 0, 0]], "relaxed_in": "r²SCAN", "starting_structure": "a measured one from the Crystallography Open Database"}, "values": {"zero-point_shift_of_the_gap_with_r²SCAN's_phonons_in_meV": -35, "shift_of_the_gap_at_300_K_from_the_static_crystal's_with_r²SCAN's_phonons_in_meV": -56, "change_of_the_gap_with_temperature_near_300_K_with_r²SCAN's_phonons_in_meV/K": -0.122, "change_of_the_gap_with_temperature_near_300_K_at_a_fixed_lattice_with_r²SCAN's_phonons_in_meV/K": -0.171, "zero-point_shift_of_the_gap_at_a_fixed_lattice_with_r²SCAN's_phonons_in_meV": -44, "shift_of_the_gap_at_300_K_at_a_fixed_lattice_with_r²SCAN's_phonons_in_meV": -75, "band_gap_at_300_K_with_r²SCAN's_phonons_in_eV": 0.39, "Fröhlich_coupling_α_of_the_more_strongly_coupled_carrier_with_r²SCAN's_phonons": 0.3}, "notes_on_the_results": {"notes": ["The gap with temperature, by the non-adiabatic theory of Allen, Heine and Cardona in VASP, with r²SCAN's electrons and harmonic phonons in the ground state's own cell. Between the ground state's band edges this calculation has a gap of 0.45 eV.", "At a fixed lattice, zero-point motion moves the valence edge (at Γ) by +16 meV and the conduction edge (at X) by −28, and so the gap by −44. At 300 K these are +23, −52 and −75 meV.", "For comparison, the long-range field of polar phonons alone would bind a hole by 15 meV (α = 0.35, with ⟨√m⟩² = 0.52 electron masses), and an electron by 11 meV (α = 0.25, with ⟨√m⟩² = 0.28 electron masses). That is Fröhlich's αħω, with ε∞ = 12.8, ε₀ = 19.7 and a mean polar phonon of 44 meV. The Born charges and ε∞ are by perturbation theory in our DFT code, with r²SCAN.", "The phonons' mean energy is 29 meV. The atoms' root mean square displacements along one axis at 0 and 300 K are, in pm: Mg 6.0 and 9.9; Si 5.2 and 8.3.", "The thermal expansion is by the quasi-harmonic approximation to first order, in the learned potential PET-OMAD, on a structure that the potential relaxed and DFT didn't. Put on the ground state's own cell, it changes the volume by +0.87% at 0 K and +1.76% at 300 K. In r²SCAN that moves the gap by +9 and +19 meV, with a slope of +0.049 meV/K near 300 K. A second learned potential, PET-MAD, gives its own expansion, likewise of a structure that it relaxed, by which the gap in r²SCAN moves by +10 and +19 meV, with a slope of +0.049 meV/K. Such potentials' expansions are typically 10 to 20% off measurement.", "In all, the gap lies −35 meV from the static crystal's at 0 K, and −56 meV at 300 K. Near 300 K it changes by −0.122 meV/K: −0.171 by vibrations and +0.049 by expansion. With r²SCAN's static gap of 0.44 eV, that leaves 0.39 eV at 300 K.", "The phonons were calculated in one supercell, of 48 atoms and with one wave vector for its electrons, and interpolated to a mesh of 28×28×28, with a correction for longer polar waves. Halving that mesh moves the shifts at 0 and 300 K by 4 and 2 meV, and the slope by 0.01 meV/K."], "on_the_method": {"caveats": ["A second learned potential, PET-MAD, gives its own expansion, likewise of a structure that it relaxed, by which the gap in r²SCAN moves by +10 and +19 meV, with a slope of +0.049 meV/K. Such potentials' expansions are typically 10 to 20% off measurement."]}}, "run_times": {"this_calculation": ["Our DFT code, r²SCAN single point, 8 runs (3 atoms): from 1 s (6×6×6 k-mesh) to 9 s (9×9×9 k-mesh) on 4 vCPUs (Intel Xeon), summing to 39 s.", "Our DFT code, r²SCAN DFPT permittivity and Born charges with their ground state (3 atoms, 6×6×6 k-mesh, 8×8×8 k-mesh for the field's response in a reduced basis): 19 s on 4 vCPUs (Intel Xeon).", "The learned potential PET-OMAD, relaxation, and quasi-harmonic phonons in supercells (3-atom unit cell): 34 s on 4 vCPUs (AMD EPYC).", "Our DFT code, r²SCAN single point with band energies, 7 runs (3 atoms, 7×7×7 k-mesh, bands at 33 k-points): 1 to 10 s each on 4 vCPUs (Intel Xeon), summing to 40 s.", "The learned potential PET-MAD, relaxation, and quasi-harmonic phonons in supercells (3-atom unit cell): 36 s on 4 vCPUs (AMD EPYC)."]}}